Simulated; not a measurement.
{"formula": "CsMo3Br3Cl4", "space_group": "P-31c", "property": "infrared spectrum", "method": {"name": "r²SCAN+U+rVV10 (U = 2.7 eV on Mo), from the harmonic vibrations at Γ and the Born charges, with the response to a field in r²SCAN+U (U = 2.7 eV on Mo)", "program": "dft", "known_error": "In our tests of r²SCAN on 200 measured infrared and Raman lines of 41 crystals, half of the frequencies were within 1.6% and nine in ten within 7%, soft ones worst, but no intensity was compared with a measurement."}, "notes": ["By symmetry, the optical modes are 10A1g + 21Eg, seen in Raman spectra alone; 11A2u + 22Eu, seen in infrared spectra alone; and 11A1u + 11A2g, seen in neither.", "Only a few kinds of bond are examined in naming a mode's motion, so it may also stretch others.", "The lines are at their harmonic, transverse frequencies. Stability away from Γ wasn't calculated. Intensities are areas, averaged over directions and for a mole of the formula as it's written. A relative one has the largest as 100, and is null where symmetry forbids the line. Brackets give the direction of the field that is absorbed. Only the main shares of the kinetic energy are given.", "The remaining notes are on the crystal's structure and ground state.", "A U works against bonds between atoms of Mo or W, and favours moments in their place. There are such bonds in this crystal, whose energy above the hull may therefore be much too high, unless the competing phases have them too.", "In our tests on five chlorides and bromides, the gap in r²SCAN with a U was up to 1.5 eV too narrow."], "caution": "Some of these results are doubtful; see the notes after them.", "structure": {"cell": {"a": 10.009, "c": 14.715}, "sites": [["Cs", "2b", 0, 0, 0], ["Cs", "2c", "1/3", "2/3", 0.25], ["Mo", "12i", 0.1825, 0.5172, 0.678], ["Br", "12i", 0.043, 0.3525, 0.0838], ["Cl", "4f", "1/3", "2/3", 0.5438], ["Cl", "12i", 0.0472, 0.3759, 0.8205]], "relaxed_in": "r²SCAN+U+rVV10 (U = 2.7 eV on Mo)", "starting_structure": "a calculated one from the Materials Project"}, "values": {"infrared_active_lines": 33, "strongest_line_cm-1": 305, "its_intensity_km_per_mol": 239, "total_intensity_km_per_mol": 660, "highest_polar_longitudinal_frequency_cm-1": 363, "lines": [{"frequency_cm-1": 9, "symmetry": "A2u (∥ c)", "relative_intensity": 1, "raman_active": false, "kinetic_energy": "Cs 59%, Br 26%"}, {"frequency_cm-1": 25, "symmetry": "Eu (⊥ c)", "relative_intensity": 0, "raman_active": false, "kinetic_energy": "Br 57%, Cl 17%"}, {"frequency_cm-1": 27, "symmetry": "A1u", "relative_intensity": null, "raman_active": false, "kinetic_energy": "Cs 88%"}, {"frequency_cm-1": 29, "symmetry": "A2g", "relative_intensity": null, "raman_active": false, "kinetic_energy": "Cs 89%"}, {"frequency_cm-1": 29, "symmetry": "Eg", "relative_intensity": null, "raman_active": true, "kinetic_energy": "Mo 37%, Cs 23%, Br 22%"}, {"frequency_cm-1": 31, "symmetry": "A2u (∥ c)", "relative_intensity": 1, "raman_active": false, "kinetic_energy": "Cs 92%"}, {"frequency_cm-1": 38, "symmetry": "A2g", "relative_intensity": null, "raman_active": false, "kinetic_energy": "Mo 46%, Br 24%, Cl 21%"}, {"frequency_cm-1": 41, "symmetry": "Eg", "relative_intensity": null, "raman_active": true, "kinetic_energy": "Br 63%, Cl 20%, Mo 16%"}, {"frequency_cm-1": 46, "symmetry": "Eu (⊥ c)", "relative_intensity": 7, "raman_active": false, "kinetic_energy": "Cs 83%"}, {"frequency_cm-1": 48, "symmetry": "Eg", "relative_intensity": null, "raman_active": true, "kinetic_energy": "Cs 75%"}, {"frequency_cm-1": 49, "symmetry": "A2g", "relative_intensity": null, "raman_active": false, "kinetic_energy": "Br 51%, Cl 28%, Mo 21%"}, {"frequency_cm-1": 49, "symmetry": "Eu (⊥ c)", "relative_intensity": 0, "raman_active": false, "kinetic_energy": "Cs 66%, Br 31%"}, {"frequency_cm-1": 53, "symmetry": "Eu (⊥ c)", "relative_intensity": 7, "raman_active": false, "kinetic_energy": "Br 50%, Cs 41%"}, {"frequency_cm-1": 54, "symmetry": "A2u (∥ c)", "relative_intensity": 1, "raman_active": false, "kinetic_energy": "Br 31%, Cs 30%, Cl 22%"}, {"frequency_cm-1": 63, "symmetry": "Eg", "relative_intensity": null, "raman_active": true, "kinetic_energy": "Br 89%"}, {"frequency_cm-1": 64, "symmetry": "A1u", "relative_intensity": null, "raman_active": false, "kinetic_energy": "Br 98%"}, {"frequency_cm-1": 64, "symmetry": "Eu (⊥ c)", "relative_intensity": 0, "raman_active": false, "kinetic_energy": "Br 75%"}, {"frequency_cm-1": 65, "symmetry": "A1g", "relative_intensity": null, "raman_active": true, "kinetic_energy": "Br 98%"}, {"frequency_cm-1": 71, "symmetry": "A2g", "relative_intensity": null, "raman_active": false, "kinetic_energy": "Br 85%"}, {"frequency_cm-1": 73, "symmetry": "A2u (∥ c)", "relative_intensity": 0, "raman_active": false, "kinetic_energy": "Br 82%"}, {"frequency_cm-1": 76, "symmetry": "A1g", "relative_intensity": null, "raman_active": true, "kinetic_energy": "Br 95%"}, {"frequency_cm-1": 77, "symmetry": "A1u", "relative_intensity": null, "raman_active": false, "kinetic_energy": "Br 84%"}, {"frequency_cm-1": 78, "symmetry": "Eg", "relative_intensity": null, "raman_active": true, "kinetic_energy": "Br 95%"}, {"frequency_cm-1": 82, "symmetry": "Eg", "relative_intensity": null, "raman_active": true, "kinetic_energy": "Br 94%"}, {"frequency_cm-1": 85, "symmetry": "Eu (⊥ c)", "relative_intensity": 2, "raman_active": false, "kinetic_energy": "Br 51%, Cs 33%"}, {"frequency_cm-1": 93, "symmetry": "Eu (⊥ c)", "relative_intensity": 6, "raman_active": false, "kinetic_energy": "Br 66%, Cs 28%"}, {"frequency_cm-1": 101, "symmetry": "Eg", "relative_intensity": null, "raman_active": true, "kinetic_energy": "Br 38%, Cl 35%, Mo 26%"}, {"frequency_cm-1": 105, "symmetry": "Eu (⊥ c)", "relative_intensity": 0, "raman_active": false, "kinetic_energy": "Br 44%, Cl 28%, Mo 22%"}, {"frequency_cm-1": 106, "symmetry": "A2g", "relative_intensity": null, "raman_active": false, "kinetic_energy": "Br 48%, Cl 30%, Mo 21%"}, {"frequency_cm-1": 106, "symmetry": "A2u (∥ c)", "relative_intensity": 0, "raman_active": false, "kinetic_energy": "Br 47%, Cl 30%, Mo 22%"}, {"frequency_cm-1": 134, "symmetry": "Eu (⊥ c)", "relative_intensity": 0, "raman_active": false, "kinetic_energy": "Br 80%"}, {"frequency_cm-1": 135, "symmetry": "Eg", "relative_intensity": null, "raman_active": true, "kinetic_energy": "Br 82%"}, {"frequency_cm-1": 161, "symmetry": "A1g", "relative_intensity": null, "raman_active": true, "kinetic_energy": "Br 90%"}, {"frequency_cm-1": 164, "symmetry": "A1u", "relative_intensity": null, "raman_active": false, "kinetic_energy": "Br 89%"}, {"frequency_cm-1": 168, "symmetry": "Eg", "relative_intensity": null, "raman_active": true, "kinetic_energy": "Br 64%, Cl 26%"}, {"frequency_cm-1": 170, "symmetry": "Eu (⊥ c)", "relative_intensity": 45, "raman_active": false, "kinetic_energy": "Br 74%, Cl 16%"}, {"frequency_cm-1": 171, "symmetry": "A2u (∥ c)", "relative_intensity": 24, "raman_active": false, "kinetic_energy": "Br 78%"}, {"frequency_cm-1": 171, "symmetry": "A2g", "relative_intensity": null, "raman_active": false, "kinetic_energy": "Br 76%, Cl 16%"}, {"frequency_cm-1": 174, "symmetry": "Eu (⊥ c)", "relative_intensity": 0, "raman_active": false, "kinetic_energy": "Cl 85%"}, {"frequency_cm-1": 174, "symmetry": "A1g", "relative_intensity": null, "raman_active": true, "kinetic_energy": "Cl 81%"}, {"frequency_cm-1": 174, "symmetry": "A1u", "relative_intensity": null, "raman_active": false, "kinetic_energy": "Cl 79%"}, {"frequency_cm-1": 175, "symmetry": "Eg", "relative_intensity": null, "raman_active": true, "kinetic_energy": "Cl 75%, Br 16%"}, {"frequency_cm-1": 186, "symmetry": "Eg", "relative_intensity": null, "raman_active": true, "kinetic_energy": "Cl 98%"}, {"frequency_cm-1": 186, "symmetry": "Eu (⊥ c)", "relative_intensity": 0, "raman_active": false, "kinetic_energy": "Cl 98%"}, {"frequency_cm-1": 190, "symmetry": "A1u", "relative_intensity": null, "raman_active": false, "kinetic_energy": "Cl 97%"}, {"frequency_cm-1": 190, "symmetry": "A1g", "relative_intensity": null, "raman_active": true, "kinetic_energy": "Cl 96%"}, {"frequency_cm-1": 194, "symmetry": "Eu (⊥ c)", "relative_intensity": 0, "raman_active": false, "kinetic_energy": "Cl 95%"}, {"frequency_cm-1": 194, "symmetry": "Eg", "relative_intensity": null, "raman_active": true, "kinetic_energy": "Cl 95%"}, {"frequency_cm-1": 203, "symmetry": "Eg", "relative_intensity": null, "raman_active": true, "kinetic_energy": "Cl 95%"}, {"frequency_cm-1": 203, "symmetry": "Eu (⊥ c)", "relative_intensity": 0, "raman_active": false, "kinetic_energy": "Cl 95%"}, {"frequency_cm-1": 214, "symmetry": "A2u (∥ c)", "relative_intensity": 9, "raman_active": false, "kinetic_energy": "Cl 77%, Mo 21%"}, {"frequency_cm-1": 215, "symmetry": "A2g", "relative_intensity": null, "raman_active": false, "kinetic_energy": "Cl 77%, Mo 19%"}, {"frequency_cm-1": 222, "symmetry": "Eg", "relative_intensity": null, "raman_active": true, "kinetic_energy": "Cl 78%, Mo 19%"}, {"frequency_cm-1": 222, "symmetry": "Eu (⊥ c)", "relative_intensity": 13, "raman_active": false, "kinetic_energy": "Cl 78%, Mo 19%"}, {"frequency_cm-1": 240, "symmetry": "Eu (⊥ c)", "relative_intensity": 0, "raman_active": false, "kinetic_energy": "Cl 61%, Mo 39%"}, {"frequency_cm-1": 240, "symmetry": "Eg", "relative_intensity": null, "raman_active": true, "kinetic_energy": "Cl 61%, Mo 39%"}, {"frequency_cm-1": 243, "symmetry": "A1u", "relative_intensity": null, "raman_active": false, "kinetic_energy": "Cl 54%, Mo 46%"}, {"frequency_cm-1": 243, "symmetry": "A1g", "relative_intensity": null, "raman_active": true, "kinetic_energy": "Cl 53%, Mo 47%"}, {"frequency_cm-1": 248, "symmetry": "A2u (∥ c)", "relative_intensity": 0, "raman_active": false, "kinetic_energy": "Mo 57%, Cl 43%", "motion": "stretches Mo–Cl"}, {"frequency_cm-1": 248, "symmetry": "A2g", "relative_intensity": null, "raman_active": false, "kinetic_energy": "Mo 57%, Cl 43%", "motion": "stretches Mo–Cl"}, {"frequency_cm-1": 254, "symmetry": "Eg", "relative_intensity": null, "raman_active": true, "kinetic_energy": "Mo 52%, Cl 47%", "motion": "stretches Mo–Cl"}, {"frequency_cm-1": 254, "symmetry": "Eu (⊥ c)", "relative_intensity": 0, "raman_active": false, "kinetic_energy": "Mo 52%, Cl 48%", "motion": "stretches Mo–Cl"}, {"frequency_cm-1": 269, "symmetry": "Eu (⊥ c)", "relative_intensity": 0, "raman_active": false, "kinetic_energy": "Mo 84%, Br 16%", "motion": "stretches Mo–Br"}, {"frequency_cm-1": 269, "symmetry": "Eg", "relative_intensity": null, "raman_active": true, "kinetic_energy": "Mo 84%, Br 15%", "motion": "stretches Mo–Br"}, {"frequency_cm-1": 275, "symmetry": "A1g", "relative_intensity": null, "raman_active": true, "kinetic_energy": "Mo 89%", "motion": "stretches Mo–Cl"}, {"frequency_cm-1": 275, "symmetry": "A1u", "relative_intensity": null, "raman_active": false, "kinetic_energy": "Mo 89%", "motion": "stretches Mo–Cl"}, {"frequency_cm-1": 277, "symmetry": "Eu (⊥ c)", "relative_intensity": 0, "raman_active": false, "kinetic_energy": "Mo 86%", "motion": "stretches Mo–Cl"}, {"frequency_cm-1": 277, "symmetry": "Eg", "relative_intensity": null, "raman_active": true, "kinetic_energy": "Mo 85%", "motion": "stretches Mo–Cl"}, {"frequency_cm-1": 298, "symmetry": "A2u (∥ c)", "relative_intensity": 11, "raman_active": false, "kinetic_energy": "Cl 93%", "motion": "stretches Mo–Cl"}, {"frequency_cm-1": 300, "symmetry": "A2g", "relative_intensity": null, "raman_active": false, "kinetic_energy": "Cl 96%", "motion": "stretches Mo–Cl"}, {"frequency_cm-1": 304, "symmetry": "A1g", "relative_intensity": null, "raman_active": true, "kinetic_energy": "Cl 82%, Mo 18%", "motion": "stretches Mo–Cl"}, {"frequency_cm-1": 305, "symmetry": "A1u", "relative_intensity": null, "raman_active": false, "kinetic_energy": "Cl 82%, Mo 17%", "motion": "stretches Mo–Cl"}, {"frequency_cm-1": 305, "symmetry": "Eu (⊥ c)", "relative_intensity": 100, "raman_active": false, "kinetic_energy": "Cl 60%, Mo 38%", "motion": "stretches Mo–Cl"}, {"frequency_cm-1": 307, "symmetry": "Eg", "relative_intensity": null, "raman_active": true, "kinetic_energy": "Cl 59%, Mo 39%", "motion": "stretches Mo–Cl"}, {"frequency_cm-1": 314, "symmetry": "A2u (∥ c)", "relative_intensity": 36, "raman_active": false, "kinetic_energy": "Cl 56%, Mo 42%", "motion": "stretches Mo–Cl"}, {"frequency_cm-1": 322, "symmetry": "A2g", "relative_intensity": null, "raman_active": false, "kinetic_energy": "Mo 52%, Cl 44%"}, {"frequency_cm-1": 347, "symmetry": "Eg", "relative_intensity": null, "raman_active": true, "kinetic_energy": "Mo 60%, Cl 40%", "motion": "stretches Mo–Cl"}, {"frequency_cm-1": 347, "symmetry": "Eu (⊥ c)", "relative_intensity": 0, "raman_active": false, "kinetic_energy": "Mo 60%, Cl 40%", "motion": "stretches Mo–Cl"}, {"frequency_cm-1": 356, "symmetry": "A1g", "relative_intensity": null, "raman_active": true, "kinetic_energy": "Mo 56%, Cl 44%", "motion": "stretches Mo–Cl"}, {"frequency_cm-1": 356, "symmetry": "Eg", "relative_intensity": null, "raman_active": true, "kinetic_energy": "Mo 78%, Cl 21%", "motion": "stretches Mo–Cl"}, {"frequency_cm-1": 357, "symmetry": "Eu (⊥ c)", "relative_intensity": 3, "raman_active": false, "kinetic_energy": "Mo 79%, Cl 20%", "motion": "stretches Mo–Cl"}, {"frequency_cm-1": 358, "symmetry": "A2g", "relative_intensity": null, "raman_active": false, "kinetic_energy": "Mo 60%, Cl 39%", "motion": "stretches Mo–Cl"}, {"frequency_cm-1": 359, "symmetry": "A1u", "relative_intensity": null, "raman_active": false, "kinetic_energy": "Mo 54%, Cl 45%", "motion": "stretches Mo–Cl"}, {"frequency_cm-1": 362, "symmetry": "A2u (∥ c)", "relative_intensity": 6, "raman_active": false, "kinetic_energy": "Mo 65%, Cl 34%", "motion": "stretches Mo–Cl"}, {"frequency_cm-1": 368, "symmetry": "A1u", "relative_intensity": null, "raman_active": false, "kinetic_energy": "Mo 78%, Cl 20%"}, {"frequency_cm-1": 369, "symmetry": "A1g", "relative_intensity": null, "raman_active": true, "kinetic_energy": "Mo 75%, Cl 22%"}]}, "ground_state": {"method": "r²SCAN+U+rVV10", "program": "dft", "energy_above_hull_meV_per_atom": 269, "magnetic_order": "none"}, "notes_on_the_results": {"notes": ["The Born charges, as means over directions and each element's atoms, are 1.47 for Cs, 1.40 for Mo, −1.18 for Br and −0.53 for Cl. A line's dipole needn't follow from the mean Born charges, since their principal values run from 1.13 to 1.65 for Cs, from 0.96 to 2.09 for Mo, from −2.49 to −0.41 for Br and from −1.23 to −0.13 for Cl.", "The polar mode at 9 cm⁻¹ is so soft that a small error in the forces would move it far.", "The lowest vibration at Γ, at 9 cm⁻¹, is too near zero to tell whether the crystal would distort.", "The remaining notes are on the crystal's structure and ground state.", "The crystal's relaxation began in space group P31c with 44 atoms in the primitive cell, and ended within 0.03 Å of the higher symmetry of space group P-31c.", "The lowest calculated mixture of competing phases rests on the fitted energy of Mo, with which that metal's compounds are usually off by 0.1 eV for each of its atoms, and seldom by over 0.3. Alloys and other metal-rich compounds of Mo are left out in r²SCAN+U+rVV10, and one of them might lower the mixture."]}, "run_times": {"this_property": ["r²SCAN+U+rVV10 finite-difference Γ-point phonons with their ground state (44 atoms, 18 k-points): 28 min on 16 vCPUs (Intel Xeon).", "r²SCAN+U DFPT permittivity and Born charges with their ground state (44 atoms, 18 k-points, further k-points of its own for the field's response): 3.1 min on 16 vCPUs (Intel Xeon).", "Together these used 8.4 vCPU-hours."]}}